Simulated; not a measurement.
{"formula": "Ta3SiC2", "space_group": "P6_3/mmc", "property": "electric field gradients and quadrupole couplings", "method": {"name": "r²SCAN", "program": "dft", "known_error": "In our tests on 74 crystals, 83 quadrupole couplings of various elements lay typically 10% from the measured ones, and within 25% four times in five, though small ones can be far off."}, "notes": ["The gradients are for atoms at rest. Vzz is the tensor's principal value of largest size. A coupling is the size of eQVzz/h, for the isotope's tabulated quadrupole moment Q (Stone, IAEA, INDC(NDS)-0833, 2021). A site's number counts its element's sites in the structure's order.", "Spin–orbit coupling is left out, which can move the gradients at and beside Ta. In our tests it moved some heavy elements' by next to nothing, and Bi's in Bi₂Se₃ by over half."], "caution": "Some of these results are doubtful; see the notes after them.", "structure": {"cell": {"a": 3.155, "c": 17.813}, "sites": [["Ta", "2a", 0, 0, 0], ["Ta", "4f", "1/3", "2/3", 0.1415], ["Si", "2b", 0, 0, 0.25], ["C", "4f", "1/3", "2/3", 0.5728]], "relaxed_in": "r²SCAN", "starting_structure": "a calculated one from the Open Quantum Materials Database"}, "values": {"sites": {"Ta1": {"Vzz_1e21_V_per_m2": -1.11, "asymmetry": 0.0, "Vzz_axis": "along c", "isotope": "181Ta", "quadrupole_coupling_size_MHz": 85.3, "highest_NQR_line_MHz": 18.3}, "Ta2": {"Vzz_1e21_V_per_m2": 5.1, "asymmetry": 0.0, "Vzz_axis": "along c", "isotope": "181Ta", "quadrupole_coupling_size_MHz": 391, "highest_NQR_line_MHz": 83.7}, "Si": {"Vzz_1e21_V_per_m2": -5.3, "asymmetry": 0.0}, "C": {"Vzz_1e21_V_per_m2": -0.07, "asymmetry": 0.0}}}, "ground_state": {"method": "r²SCAN", "program": "dft", "energy_above_hull_meV_per_atom": 77, "magnetic_order": "none"}, "notes_on_the_results": {"notes": ["At Ta1, a coarser mesh of k-points changes the gradient by 11%.", "By Löwdin's projections, Ta1's d orbitals hold 3.76 electrons, and dxy + dx²−y² − (dxz + dyz)/2 − dz² is +0.03, with z along the axis of Vzz; Ta2's d orbitals hold 4.04 electrons, and dxy + dx²−y² − (dxz + dyz)/2 − dz² is −0.02, with z along the axis of Vzz. These counts move charge from anions to cations, so they compare only between sites with like neighbours, and to about 0.03 electron. A positive imbalance makes Vzz more positive, but uneven p orbitals, which aren't counted, often outweigh it.", "At Si and C, a coarser mesh of k-points may change the gradient by up to a quarter, or by 0.04 × 10²¹ V/m² where it is small."]}, "run_times": {"this_property": ["r²SCAN single point with electric field gradients (12 atoms, 1,600 k-points): 8 s on 16 vCPUs (AMD EPYC).", "r²SCAN single point with electric field gradients (12 atoms, 768 k-points): 12 s on 4 vCPUs (AMD EPYC).", "r²SCAN single point (12 atoms, 768 k-points): 14 s on 4 vCPUs (AMD EPYC).", "Together these used 3.9 vCPU-minutes."]}}